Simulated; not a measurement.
{"formula": "CaCd2As2", "space_group": "P-3m1", "property": "band gap under pressure", "method": {"name": "r²SCAN, from cells of slightly less and more volume with the shape and atoms relaxed, at 0 K", "program": "dft", "known_error": "In our tests of r²SCAN on nine mostly stiff crystals without moments, the gap's dE/d ln V was on average 1.0 eV from the measured one and its dE/dP 7 meV per GPa, though a soft crystal's error per GPa can be many times that."}, "structure": {"cell": {"a": 4.408, "c": 7.197}, "sites": [["Ca", "1a", 0, 0, 0], ["Cd", "2d", "1/3", "2/3", 0.3661], ["As", "2d", "1/3", "2/3", 0.7625]], "relaxed_in": "r²SCAN", "starting_structure": "a measured one from the Crystallography Open Database"}, "values": {"gap_slope_with_pressure_meV_per_GPa": 57.2, "gap_slope_with_log_volume_eV": -3.15, "least_direct_gap_slope_with_log_volume_eV": -3.15, "hydrostatic_bulk_modulus_GPa": 55.1}, "ground_state": {"method": "r²SCAN", "program": "dft", "energy_above_hull_meV_per_atom": 0, "band_gap_eV": 0.77, "magnetic_order": "none"}, "notes_on_the_results": {"notes": ["With 2% less and more volume (steps of 0.02 in ln V), and the shape and atoms relaxed, the pressure changes by +1.15 and −1.06 GPa, which is a bulk modulus of 55.1 GPa. Each 1% of volume changes a by 0.29% and c by 0.42%.", "The r²SCAN gap changes by +63 meV when squeezed and by −63 meV when stretched, so dE/d ln V is −3.15 eV and dE/dP is 57.2 meV per GPa.", "The gap stays direct, so the least direct gap has nearly the same slope.", "The remaining notes are on the crystal's structure and ground state.", "At its size, the gap in r²SCAN is typically 20 to 40% too narrow, by our tests, and can be under half the real one."]}, "run_times": {"this_property": ["r²SCAN relaxation in a fixed cell, 5 runs (5 atoms, 450 k-points): from 11 s (1 step) to 16 s (4 steps) on 4 vCPUs (AMD EPYC), summing to 65 s.", "r²SCAN single point with band energies, 3 runs (5 atoms, 240 k-points, bands at 46 k-points): 9 to 10 s each on 4 vCPUs (AMD EPYC), summing to 28 s.", "Together these used 6.2 vCPU-minutes."]}}